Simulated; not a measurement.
{"property": "migration barrier of a dopant or an impurity", "host": "ZrSiO4", "host_structure": "zircon-type", "guest": "Br", "defect": "interstitial Br", "charge": -1, "unpaired_electrons": 0, "choice_of_charge": "A rough first look in r²SCAN tried the charges +1 and −1. This one was taken as the lowest of those over part of the gap. It needn't be the stable one at a given Fermi level.", "definition": "The highest point of the lowest path that was found on which the guest can travel without end in at least one direction, counted from the defect's lowest form (a form is a relaxed local minimum), at a fixed charge and spin. As for diffusion in equilibrium, the path needn't pass through that form, though a guest that starts there has to get out of it first. The guest may take a host atom's site while that atom stays beside it (within 3.3 Å for the lowest form, unless the path has a lower one, and about 4.7 Å on the way, or 0.3 Å more in the larger cell). It leaves out the energy to form the defect, and any trapping at others.", "method": "Plane-wave PAW DFT in our DFT code, on the host's r²SCAN lattice, with the supercell fixed and all atoms free. Forms were relaxed from many starts and joined by climbing-image elastic bands, in r²SCAN at 420 eV, in 96 sites with one mean-value k-point. The search then went on from its low forms and hops in 324 sites with the Γ point. In all it took 154 relaxations and 112 bands in r²SCAN. r²SCAN's barrier is from single points on the deciding structures, at 520 eV with one mean-value k-point. HSE06's adds to each of those the change from r²SCAN to HSE06 in the 96-site cell, where both relaxed the forms and the bands. HSE06 had no search of its own. The barrier has no spin polarisation. Single points at 420 eV, with the searches' k-points, then tested the lowest form and the highest saddle against r²SCAN's triplet and, if that lay under 2.5 eV above, against a start with opposite spins. Warnings about magnetism can come from those. A charged cell has a uniform background, and no correction, which would nearly cancel in a barrier. There is no zero-point, thermal, spin–orbit or added dispersion term.", "known_errors": "Against measured barriers of interstitials, r²SCAN missed 13 in covalent semiconductors, mostly silicon, by 0.11 eV on average (at worst 0.75 too low); 5 of H, Li and He in TiO₂, SnO₂ and In₂O₃ by 0.42 eV on average (at worst 1.15 too low); and 10 loosely measured ones, most in nitrides, by 0.43 eV on average (at worst 1.15 too low). HSE06 did about as well. None was of a halogen or in HfO₂, ZrO₂ or Al₂O₃, and a measured barrier can include trapping or be along a harder direction. The search can miss a lower form or path. A second one, with other random starts and twice the effort, moved 3 of 97 barriers by over 0.1 eV. VASP, on the same structures, came within 0.02 eV of 18 r²SCAN barriers of closed-shell defects in hosts with a gap, on average, and 0.11 at worst.", "doubts": ["Some of these results are doubtful; see the notes after them."], "migration_barrier_eV": {"r2SCAN": 0.12, "HSE06": 0.15}, "r2SCAN_barrier_is_for_travel": "along [0 0 1]", "directions": {"about": "These are r²SCAN's as relaxed, and those by extent count from form A. Directions and planes are in the conventional cell, and stand for their equivalents, which together may span more dimensions than one path does. All but the lowest had a lighter search, and so are upper bounds.", "r2SCAN_barriers_by_extent_of_travel_eV": {"along [0 0 1]": 0.13, "in all three dimensions": 1.18}}, "path": {"about": "Structures and energies here are r²SCAN's as relaxed, before the final single points, and energies count from form A. A letter stands for all of a form's copies by symmetry, and a hop may be taken either way. Up to five of the lowest forms are listed, with those on the path. Other atoms than those named may lie well off their sites.", "forms": {"A": {"r2SCAN_energy_eV": 0.0, "is": "Br 0.7 Å from a site of O, with a displaced O atom 2.7 Å from it. Nearest to the guest are 1 Si at 2.30 Å, 2 Zr at 2.51 to 2.66 Å and 8 O at 2.63 to 2.77 Å."}, "B": {"r2SCAN_energy_eV": 0.05, "is": "Br between the sites, with a displaced O atom 2.5 Å from it. Nearest to the guest are 1 Si at 2.23 Å, 1 Zr at 2.54 Å and 6 O at 2.54 to 2.71 Å."}, "C": {"r2SCAN_energy_eV": 0.07, "is": "Br 0.6 Å from a site of O, with a displaced O atom 2.8 Å from it. Nearest to the guest are 1 Si at 2.23 Å, 1 Zr at 2.51 Å, 3 O at 2.65 to 2.76 Å and 1 Zr at 2.71 Å."}, "D": {"r2SCAN_energy_eV": 0.08, "is": "Br between the sites. Nearest to the guest are 1 Si at 2.39 Å, 5 O at 2.42 to 2.66 Å, 2 Zr at 2.59 to 2.60 Å, 2 Si at 2.88 to 2.89 Å and at least 2 O at 2.90 to 2.94 Å."}, "E": {"r2SCAN_energy_eV": 0.72, "is": "Br 0.4 Å from a site of O, with a displaced O atom 3.2 Å from it. Nearest to the guest are 1 Si at 2.17 Å, 2 Zr at 2.55 to 2.67 Å and 2 O at 2.70 Å."}}, "hops": [{"hop": 1, "between": ["D", "D"], "largest_moves": "Br by 1.0 Å", "r2SCAN_energies_along_it_eV": [0.08, 0.12, 0.13, 0.1, 0.08], "is_the_highest": true}, {"hop": 2, "between": ["D", "D"], "largest_moves": "Br by 0.7 Å", "r2SCAN_energies_along_it_eV": [0.08, 0.1, 0.1, 0.1, 0.08]}], "a_sequence_of_hops_that_repeats": [1, 2], "at_the_highest_saddle": "Nearest to the guest are 6 O at 2.44 to 2.70 Å, 2 Zr at 2.55 Å and 2 Si at 2.64 Å.", "r2SCAN_top_of_the_lowest_path_found_that_passes_through_A_as_relaxed_eV": 0.26}, "r2SCAN_as_relaxed_by_sites_in_the_supercell_eV": {"96": 0.13, "324": 0.12, "96, for the larger cell's form and saddle": 0.13}, "structures": {"about": "The cells are the host's r²SCAN ones. The atoms are those within 4.5 Å of the guest, in Å from it, as r²SCAN relaxed them. The saddle needn't lie beside the lowest form.", "space_group": "I4_1/amd (141)", "conventional_cell_ang": [[6.624, 0.0, 0.0], [0.0, 6.624, 0.0], [0.0, 0.0, 5.988]], "supercell_ang": [[-9.935, 9.935, 8.982], [9.935, -9.935, 8.982], [9.935, 9.935, -8.982]], "lowest_form": ["Br 0.00 0.00 0.00", "Si 1.11 -1.64 -1.16", "Zr 0.78 2.30 0.62", "O -0.32 -1.53 -2.11", "Zr 0.69 -1.38 2.16", "O -1.48 -1.46 1.71", "O 2.48 -0.75 -0.74", "O -0.54 2.25 -1.42", "O 0.72 0.82 2.50", "O 0.82 -2.62 0.12", "O -2.71 -0.11 -0.49", "O -1.38 2.18 0.99", "Si -2.66 -1.35 0.57", "O 1.91 2.11 -1.32", "Si 0.71 2.04 -2.43", "Zr -2.61 2.04 -0.94", "O 2.75 -1.24 1.69", "O 2.83 1.99 0.99", "O 0.74 0.75 -3.44", "O -2.58 -2.53 -0.54", "Zr -2.53 -1.33 -2.44", "O 1.96 -2.12 -2.47", "Si -2.60 2.04 2.05", "O -2.55 0.78 -2.84", "Si 3.85 -1.18 0.43", "O -2.58 0.79 3.09", "Si 0.72 2.02 3.57", "O 0.75 3.29 2.53", "O -0.53 -1.32 4.00", "O 0.69 -3.43 2.50", "O 0.71 4.25 0.15", "Zr 0.71 -1.43 -4.02", "O -3.88 -1.34 1.63", "O -3.82 2.02 0.98"], "highest_saddle": ["Br 0.00 0.00 0.00", "O -0.71 -2.31 -0.37", "O -0.71 2.31 0.37", "Zr 1.75 -1.70 -0.76", "Zr 1.75 1.70 0.76", "O 2.17 0.42 -1.30", "O 2.17 -0.42 1.30", "Si -1.79 -1.79 0.75", "Si -1.79 1.79 -0.75", "O -1.87 0.55 -1.87", "O -1.87 -0.55 1.87", "O 0.41 -1.62 -2.62", "O 0.41 1.62 2.62", "Si 1.74 1.64 -2.25", "Si 1.74 -1.64 2.26", "Zr -1.72 -1.71 -2.22", "Zr -1.72 1.71 2.22", "O -3.00 -1.61 -0.33", "O -3.00 1.61 0.33", "O 1.65 -2.85 1.16", "O 1.65 2.85 -1.16", "O 0.44 1.59 -3.25", "O 0.44 -1.59 3.25", "O -1.82 2.94 -1.90", "O -1.82 -2.94 1.90", "O 3.81 -1.73 -0.37", "O 3.81 1.73 0.37", "O 1.64 -3.78 -1.17", "O 1.64 3.78 1.17", "O 2.87 -1.76 -2.70", "O 2.87 1.76 2.70", "Si 1.61 -1.66 -3.73", "Si 1.61 1.66 3.73", "Zr -1.70 1.66 -3.72", "Zr -1.70 -1.65 3.72", "O -1.68 -0.44 -4.15"]}, "notes_on_the_results": {"doubts": ["In r²SCAN a form with the displaced host atom further from the guest, or the host further rearranged, lies up to 1.1 eV below the lowest compact form. It isn't the zero here, so the barrier may be too low by that much, or the defect may break up before it travels."]}, "warnings_in_any_run_including_those_set_aside": {"cutoff_below_recommended": "The cutoff of 420 eV is below the recommended 500 eV.", "changed_orbitals": "An atom's p, d or f electrons moved to other orbitals or atoms between two SCF runs.", "neb_end_point": "The last end point is at least 0.038 eV higher than another geometry on the same side of the energy maximum, so the barrier from this end point is underestimated."}, "run_times": ["a first look at one charge, with several r²SCAN relaxations side by side, in our DFT code (97 atoms): 230 s on 16 vCPUs (AMD EPYC).", "a stretch of the search, which is many r²SCAN relaxations and elastic bands, in our DFT code, 4 runs (97 to 325 atoms): 999 to 6,536 s each on 16 vCPUs (AMD EPYC).", "r²SCAN single point, in our DFT code, 2 runs (97 atoms): 19 to 22 s each on 16 vCPUs (AMD EPYC).", "r²SCAN single point, at the higher cutoff and on the finer mesh, in our DFT code, 6 runs (325 atoms): 88 to 131 s each on 16 vCPUs (AMD EPYC).", "relaxations in r²SCAN and then in HSE06, in our DFT code, 3 runs (97 atoms): 73 to 81 s each on 16 vCPUs (AMD EPYC).", "elastic bands in r²SCAN and then in HSE06, with their ends' relaxations, in our DFT code, 3 runs (97 atoms): 214 to 294 s each on 16 vCPUs (AMD EPYC).", "HSE06 single point, in our DFT code (97 atoms): 46 s on 16 vCPUs (AMD EPYC).", "r²SCAN single points that test a closed shell against spin-polarised states, in our DFT code, 3 runs (97 to 325 atoms): 50 to 258 s each on 16 vCPUs (AMD EPYC)."]}